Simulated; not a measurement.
{"formula": "CdCN3H6I3", "space_group": "Cc", "property": "relaxed structure and formation energy", "method": {"name": "r²SCAN+rVV10", "program": "dft", "known_error": "On molecular and organic crystals with hydrogen in our tests, none with a Hubbard U, it put 14 formation energies 0.1 eV per atom below their measured enthalpies, and made volumes 5% too small, on average. Its competing phases and elements may have used any of our builds. Put on one zero, their energies agreed within 0.13 meV per atom in nine of ten, but about one magnetic run in fifty ended in another state."}, "notes": ["The values with spin–orbit coupling rest on a further run, with no atom moved. All the others leave it out.", "The hull is built from a list of measured and predicted phases of these elements, in the same method. Most of those were relaxed by a learned potential and then loosely by DFT, which in a few left the potential's cell as it was.", "The formation energy leaves out zero-point energy, which matters with so much hydrogen, and in our tests those of compounds rich in N–H bonds lay 0.06 to 0.19 eV per atom below their measured enthalpies.", "A label such as N1 counts that element's sites, in the structure's order.", "The formation energy is relative to hcp Cd, graphite, N₂ molecules, H₂ molecules and solid I₂.", "Our list of phases has no other structure of this formula, so none was compared.", "The gap in r²SCAN+rVV10 is typically 20 to 30% too narrow, by our tests.", "With spin–orbit coupling a gap in r²SCAN+rVV10 is usually too narrow, so it needn't be nearer the real one than the gap without."], "structure": {"cell": {"a": 8.247, "b": 16.188, "c": 8.092, "beta": 106.2}, "sites": [["Cd", "4a", 0, 0.0463, 0], ["C", "4a", 0.0376, 0.3182, 0.5825], ["N", "4a", 0.0177, 0.355, 0.431], ["N", "4a", 0.0175, 0.3611, 0.7153], ["N", "4a", 0.082, 0.2391, 0.6022], ["H", "4a", 0.0162, 0.331, 0.8244], ["H", "4a", 0.0224, 0.3215, 0.327], ["H", "4a", 0.0939, 0.2109, 0.7161], ["H", "4a", 0.11, 0.2065, 0.5075], ["H", "4a", 0.4624, 0.0825, 0.1946], ["H", "4a", 0.4701, 0.0871, 0.9118], ["I", "4a", 0.0559, 0.2121, 0.0782], ["I", "4a", 0.2828, 0.0477, 0.5056], ["I", "4a", 0.295, 0.4504, 0.1498]], "relaxed_in": "r²SCAN+rVV10", "before_relaxation": {"source": "a calculated one from the Materials Project", "space_group": "Cc", "cell": {"a": 8.928, "b": 16.793, "c": 8.469, "beta": 105.65}, "sites": [["Cd", "4a", 0, 0.0446, 0], ["C", "4a", 0.0332, 0.3162, 0.5866], ["N", "4a", 0.0132, 0.3518, 0.4408], ["N", "4a", 0.0139, 0.3577, 0.7141], ["N", "4a", 0.0755, 0.2396, 0.6056], ["H", "4a", 0.0173, 0.3293, 0.8212], ["H", "4a", 0.0252, 0.3206, 0.3422], ["H", "4a", 0.0862, 0.2123, 0.715], ["H", "4a", 0.0962, 0.2072, 0.5125], ["H", "4a", 0.4679, 0.0863, 0.1964], ["H", "4a", 0.47, 0.0919, 0.9231], ["I", "4a", 0.0409, 0.2068, 0.0716], ["I", "4a", 0.2726, 0.0413, 0.5152], ["I", "4a", 0.3109, 0.4587, 0.1639]]}}, "values": {"formation_energy_eV_per_atom": -0.445, "energy_above_hull_meV_per_atom": 14, "cohesive_energy_eV_per_atom": 3.43, "band_gap_eV": 3.24, "gap_is_direct": true, "least_direct_gap_eV": 3.24, "density_g_per_cm3": 3.54, "volume_Å3_per_atom": 18.53, "magnetic_order": "none", "formation_energy_with_spin_orbit_eV_per_atom": -0.44, "band_gap_with_spin_orbit_eV": 3.0, "least_direct_gap_with_spin_orbit_eV": 3.0, "dimensions_of_bonding": 1, "is_polar": true, "nearest_neighbours_Å": {"N–H": 1.01, "C–N": 1.33, "H–I": 2.75, "Cd–I": 2.77}, "neighbours": {"Cd": "4 I at 2.77 to 2.87 Å [CdI₄ tetrahedron, angles 100 to 121°]", "C": "3 N at 1.33 Å", "N1, N2 and N3": "2 H at 1.01 Å (118° apart) and 1 C at 1.33 Å", "H1, H2, H4, H5 and H6": "1 N at 1.01 Å, facing 1 I at 2.75 to 2.94 Å (N–H···I 132 to 171°)", "H3": "1 N at 1.01 Å, facing 1 I at 3.03 Å (N–H···I 150°)", "I1": "2 H at 2.75 and 2.77 Å (bonded to other atoms) and 1 Cd at 2.77 Å", "I2": "1 Cd at 2.78 Å", "I3": "2 Cd at 2.81 and 2.87 Å (99° apart)"}, "lowest_mixture_of_other_formulas": [{"formula": "NH4I", "space_group": "P4/nmm", "share_of_atoms": 0.429, "formation_energy_eV_per_atom": -0.499, "structure_is_from": "the Materials Project"}, {"formula": "Cd(NH3)2I2", "space_group": "C2/m", "share_of_atoms": 0.262, "formation_energy_eV_per_atom": -0.53, "structure_is_by_analogy": true}, {"formula": "CdI2", "space_group": "P6_3mc", "share_of_atoms": 0.143, "formation_energy_eV_per_atom": -0.71, "structure_is_from": "the Materials Project"}, {"formula": "N2", "space_group": "P4_2/mnm", "share_of_atoms": 0.095, "formation_energy_eV_per_atom": -0.047, "structure_is_from": "the Materials Project"}, {"formula": "C", "share_of_atoms": 0.071}], "energy_above_that_mixture_meV_per_atom": 14}, "notes_on_the_results": {"notes": ["DFT reaches this structure both by itself and after a learned potential has taken the relaxation's first steps. No distortion of lower symmetry was looked for, except any that an order of spins or orbitals brings, so the crystal may be unstable against one.", "Through its 4 I, Cd shares corners with 2 Cd (Cd–I–Cd 99°). Through its 3 N, C shares no corner.", "The strongest bonds, judged by their lengths, form chains and separate CH₆N₃ groups, and the shortest contact between those is H–I at 2.75 Å. Between atoms other than H it is N–I at 3.70 Å.", "No moments survive from a start with parallel spins.", "The band gap is direct, at Γ. The valence bands are as high at the zone-boundary point k = (0.5, 0.5, 0), to within 0.01 eV. Here k is in the reciprocal axes of the conventional cell."]}, "run_times": {"relaxation_and_ground_state": ["The learned potential PET-MAD, first guess at the structure, which DFT may not use (28 atoms): 20 s on 4 vCPUs (AMD EPYC).", "r²SCAN+rVV10 single point, 2 runs (28 atoms, 3×3×3 k-mesh, spin-polarised): 16 to 17 s each on 16 vCPUs (AMD EPYC).", "r²SCAN+rVV10 single point (28 atoms, 18 k-points): 18 s on 4 vCPUs (AMD EPYC).", "r²SCAN+rVV10 relaxation, 4 runs (28 atoms): from 8 s (18 k-points, 2 steps) to 51 s (3×3×3 k-mesh, 9 steps) on 16 vCPUs (AMD EPYC), summing to 1.8 min.", "r²SCAN+rVV10 single point with band energies, 2 runs (28 atoms, 3×3×3 k-mesh): 19 s (bands at 30 k-points) and 34 s (bands at 75 k-points) on 16 vCPUs (AMD EPYC).", "r²SCAN+rVV10+SOC single point with band energies, 2 runs (28 atoms, 18 k-points): 37 s (bands at 11 k-points) and 44 s (with a search for the band edges over many further k-points) on 16 vCPUs (AMD EPYC).", "Together these used 76 vCPU-minutes."]}}